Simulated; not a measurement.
{"formula": "KCu4AsS4", "space_group": "P2_1", "property": "relaxed structure and ground state", "method": {"name": "HSEsol", "program": "dft", "in_general": "The crystal is relaxed with density functional theory in a plane-wave PAW code, using HSEsol, a hybrid of PBEsol with a quarter of exact exchange at short range, with spin. DFT starts from a learned potential's guess (PET-MAD or PET-OMat) where that lies near the starting structure, and from the starting structure too where the guess goes far. A few collinear magnetic orders are tried wherever a moment survives, and the relaxation keeps the starting symmetry unless such an order lowers it. All this is at 0 K, for perfectly ordered crystals, without zero-point energy, spin–orbit coupling, a Hubbard U or long-range dispersion forces. Here r²SCAN relaxes each crystal first and searches its magnetic orders. HSEsol then relaxes it again on a coarser k-mesh, and its energy is corrected to the usual mesh by the change that r²SCAN shows between the two. In HSE06, where we tested it, that leaves an error of about 2 meV per atom in an insulator, and up to 20 in a metal. Where both functionals give a crystal no moments and a gap of over 0.15 eV, and r²SCAN shows that the coarser mesh displaces its structure, that is corrected in the same way.", "caveats": ["HSEsol keeps HSE06's screening length, which HSE06's authors chose partly by its agreement with 13 solids' measured band gaps, and this crystal may have been among them."]}, "structure": {"cell": {"a": 6.505, "b": 6.365, "c": 9.474, "beta": 103.26}, "sites": [["K", "2a", 0.1751, 0, 0.1356], ["Cu", "2a", 0.1357, 0.4922, 0.3879], ["Cu", "2a", 0.2049, 0.1424, 0.5581], ["Cu", "2a", 0.4259, 0.1184, 0.8734], ["Cu", "2a", 0.4785, 0.853, 0.5131], ["As", "2a", 0.2995, 0.6356, 0.7461], ["S", "2a", 0.0366, 0.4448, 0.6022], ["S", "2a", 0.1184, 0.9037, 0.8073], ["S", "2a", 0.3397, 0.4396, 0.9474], ["S", "2a", 0.4387, 0.6198, 0.341]], "relaxed_in": "HSEsol", "starting_structure": "a measured one from the Crystallography Open Database", "before_relaxation": {"space_group": "P2_1", "cell": {"a": 6.616, "b": 6.387, "c": 9.557, "beta": 103.38}, "sites": [["K", "2a", 0.1787, 0, 0.1367], ["Cu", "2a", 0.1379, 0.4965, 0.3891], ["Cu", "2a", 0.2065, 0.1414, 0.5634], ["Cu", "2a", 0.426, 0.1211, 0.8755], ["Cu", "2a", 0.4773, 0.8515, 0.5144], ["As", "2a", 0.2947, 0.6365, 0.7478], ["S", "2a", 0.035, 0.4436, 0.6034], ["S", "2a", 0.1169, 0.9042, 0.8069], ["S", "2a", 0.3341, 0.4398, 0.9491], ["S", "2a", 0.4385, 0.6191, 0.3415]]}}, "values": {"volume_Å3_per_atom": 19.09, "density_g_per_cm3": 4.32, "formation_energy_eV_per_atom": -0.511, "band_gap_eV": 2.33, "least_direct_gap_eV": 2.33, "magnetic_order": "none"}, "measured": ["Measured at an unlisted temperature: a = 6.616 Å, b = 6.387 Å, c = 9.557 Å and β = 103.38° (Yao et al., Journal of Solid State Chemistry, 2012; COD 1562758). The relaxed volume is 2.8% smaller. In the measured cell, the relaxed fractional coordinates put every atom within 0.05 Å of its measured place."], "notes_on_the_results": {"notes": ["Relaxed KCu₄AsS₄: space group P2_1, 20 atoms in the primitive cell, 19.09 Å³ per atom, 4.32 g/cm³", "Neighbours: K has 7 S at 3.11 to 3.61 Å, 2 Cu at 3.36 and 3.57 Å and 2 As at 3.45 and 3.62 Å [2 more S at 4.23 to 4.34 Å]. Cu1 has 4 S (3 at 2.25 to 2.29 and 1 at 3.10 Å) and 3 Cu (1 at 2.57, 1 at 2.62 and 1 at 2.72 Å) [CuS₄, with angles of 85 to 131°; 1 more S at 3.67 Å]. Cu2 has 4 S (1 at 2.29, 2 at 2.30 and 1 at 2.97 Å) and 4 Cu at 2.57 to 2.72 Å. Cu3 has 4 S at 2.27 to 2.39 Å [CuS₄ tetrahedron, angles 103 to 115°]. Cu4 has 2 S at 2.18 Å (168° apart), 3 Cu (1 at 2.62, 1 at 2.66 and 1 at 2.67 Å) and 1 As at 3.05 Å [1 more As at 3.60 Å]. As has 3 S (1 at 2.22, 1 at 2.24 and 1 at 2.28 Å), 2 Cu at 3.05 and 3.33 Å and 1 K at 3.45 Å. S1 has 1 As at 2.28 Å, 4 Cu (2 at 2.29, 1 at 2.30 and 1 at 3.10 Å) and 1 K at 3.12 Å. S2 has 1 As at 2.22 Å, 3 Cu (1 at 2.25, 1 at 2.38 and 1 at 2.97 Å) and 2 K at 3.11 and 3.32 Å. S3 has 1 As at 2.24 Å, 2 Cu at 2.27 and 2.31 Å and 3 K (1 at 3.28, 1 at 3.44 and 1 at 3.61 Å). S4 has 5 Cu at 2.18 to 2.39 Å and 1 K at 3.32 Å.", "DFT ends in this structure both from the starting structure and from a learned potential's guess. Those two relaxations were in r²SCAN, from whose result HSEsol went on.", "Formation energy: −0.511 eV per atom, from bcc K (space group Im-3m), fcc Cu (space group Fm-3m), black As (space group Cmce; HSEsol puts this form 19 meV per atom lower than grey As) and orthorhombic S₈ (space group Fddd).", "Magnetism: no moments.", "r²SCAN had relaxed the crystal to 19.36 Å³ per atom.", "Band gap (HSEsol): 2.33 eV, direct, at the zone-boundary point k = (0, 0, 0.5). On this structure r²SCAN's gap is 1.55 eV, from a point near k = (0.08, 0, −0.04) to the zone-boundary point k = (0, 0, 0.5), and its least direct gap is 1.59 eV. Here k is in the reciprocal axes of the conventional cell."]}, "run_times": {"this_calculation": ["r²SCAN single point, 3 runs (20 atoms): from 15 s (12 k-points) to 46 s (24 k-points, spin-polarised) on 4 vCPUs (Intel Xeon), summing to 1.8 min.", "r²SCAN single point, 2 runs (20 atoms): 12 s (96 k-points) and 19 s (128 k-points) on 16 vCPUs (AMD EPYC).", "r²SCAN relaxation, 2 runs (20 atoms): 12 s (18 k-points, 6 steps) and 37 s (24 k-points, 7 steps) on 16 vCPUs (Intel Xeon).", "HSEsol relaxation (20 atoms, 12 k-points, 8 steps): 7.3 min on 16 vCPUs (AMD EPYC).", "r²SCAN single point with band energies, 2 runs (20 atoms, 24 k-points): 15 s (bands at 22 k-points) and 16 s (bands at 75 k-points) on 16 vCPUs (AMD EPYC).", "r²SCAN single point with band energies (20 atoms, 24 k-points, bands at 11 k-points): 33 s on 4 vCPUs (Intel Xeon).", "HSEsol single point with band energies (20 atoms, 24 k-points, bands at 4 k-points): 3.5 min on 16 vCPUs (AMD EPYC).", "Together these used 3.5 vCPU-hours."]}}